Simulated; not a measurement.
{"formula": "V3Ga", "space_group": "Pm-3n", "property": "relaxed structure and ground state", "method": {"name": "PBE", "program": "dft", "in_general": "The crystal is relaxed with density functional theory in a plane-wave PAW code, using PBE, a GGA functional, with spin. DFT starts from a learned potential's guess (PET-MAD or PET-OMat) where that lies near the starting structure, and from the starting structure too where the guess goes far. A few collinear magnetic orders are tried wherever a moment survives, and the relaxation keeps the starting symmetry unless such an order lowers it. All this is at 0 K, for perfectly ordered crystals, without zero-point energy, spin–orbit coupling, a Hubbard U or long-range dispersion forces."}, "caution": "Some of these results are doubtful; see the notes after them.", "values": {"volume_Å3_per_atom": 13.69, "density_g_per_cm3": 6.75, "formation_energy_eV_per_atom": -0.175, "band_gap_eV": 0.0, "magnetic_order": "ferromagnetic", "net_spin_moment_μB_per_formula_unit": 0.73, "largest_atomic_spin_moment_μB": 0.17}, "structure": {"cell": {"a": 4.784}, "sites": [["V", "6c", 0.25, 0, 0.5], ["Ga", "2a", 0, 0, 0]], "relaxed_in": "PBE", "starting_structure": "a calculated one from the Materials Project", "before_relaxation": {"space_group": "Pm-3n", "cell": {"a": 4.764}, "sites": [["V", "6c", 0.25, 0, 0.5], ["Ga", "2a", 0, 0, 0]]}}, "notes_on_the_results": {"notes": ["Relaxed V₃Ga: space group Pm-3n, 8 atoms in the primitive cell, 13.69 Å³ per atom, 6.75 g/cm³", "Neighbours: V has 10 V (2 at 2.39 and 8 at 2.93 Å) and 4 Ga at 2.67 Å. Ga has 12 V at 2.67 Å [icosahedron].", "Formation energy: −0.175 eV per atom, from bcc V (space group Im-3m) and α-Ga (space group Cmce).", "Magnetism: undecided, since the lowest states are too close to rank with confidence. One has no moments, and the results here are for another, which is ferromagnetic, with a net moment of 0.73 μB per formula unit (μ₀M = 0.154 T). The moments within atomic spheres, whose radii are about 0.4 of each atom's shortest bond and so grow with it, are V 0.17 μB. DFT often gives a metal weak moments that the real one lacks, so these may not be real.", "This is the lowest state found from ten collinear starts. On the structure relaxed from parallel spins, rougher runs with fewer k-points give the states these energies in meV per V: parallel, 0; no moments, +1.2. With the full k-points, and relaxed only where that promised a gain, the best other state lies 1.3 meV per V higher.", "Band gap (PBE): none, so it is a metal. The density of states at the Fermi level, averaged over about 0.1 eV, is 1.87 per eV per atom. Its spin polarisation is 8%, in favour of the majority spin."]}, "run_times": {"this_calculation": ["PBE single point, 12 runs: from 3 s (8 atoms, 500 k-points, light settings) to 34 s (8 atoms, 500 k-points, spin-polarised, light settings) on 4 vCPUs (AMD EPYC), summing to 2.5 min.", "PBE single point, 2 runs (16 atoms, spin-polarised, light settings): 5 s (250 k-points) and 7 s (6×6×6 k-mesh) on 16 vCPUs (AMD EPYC).", "PBE relaxation (8 atoms, 500 k-points, spin-polarised, 5 steps): 8 s on 4 vCPUs (AMD EPYC).", "PBE single point with band energies, 2 runs (8 atoms, 864 k-points, bands at 85 k-points, spin-polarised): 10 to 12 s each on 4 vCPUs (AMD EPYC).", "Together these used 15 vCPU-minutes."]}}